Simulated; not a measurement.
{"formula": "Ti4ZnAl4", "space_group": "I4/mmm", "property": "relaxed structure and formation energy", "method": {"name": "r²SCAN", "program": "dft", "known_error": "On alloys and other crystals with few anions or none in our tests, it missed measured formation enthalpies by 0.05 eV per atom and volumes by 1.5% on average. Its competing phases and elements may have used any of our builds. Put on one zero, their energies agreed within 0.13 meV per atom in nine of ten, but about one magnetic run in fifty ended in another state."}, "notes": ["A learned potential took the relaxation's first steps, and DFT finished it. No distortion of lower symmetry was looked for, except any that an order of spins or orbitals brings, so the crystal may be unstable against one.", "The hull is built from a list of measured and predicted phases of these elements, in the same method. Most of those were relaxed by a learned potential and then loosely by DFT, which in a few left the potential's cell as it was.", "In our tests the cohesive energies of 22 transition metals missed by 0.4 eV per atom on average, and a compound carries its elements' errors in proportion.", "The states at the Fermi level are averaged over about 0.1 eV.", "The formation energy is relative to ω-Ti (lower in r²SCAN than its usual form), hcp Zn and fcc Al.", "Our list of phases has no other structure of this formula, so none was compared."], "caution": "Some of these results are doubtful; see the notes after them.", "structure": {"cell": {"a": 8.671, "c": 3.8}, "sites": [["Ti", "8i", 0.325, 0, 0], ["Zn", "2a", 0, 0, 0], ["Al", "8h", 0.3323, 0.3323, 0]], "relaxed_in": "r²SCAN", "before_relaxation": {"source": "a calculated one from the Alexandria database", "space_group": "I4/mmm", "cell": {"a": 8.759, "c": 3.775}, "sites": [["Ti", "8i", 0.3265, 0, 0], ["Zn", "2a", 0, 0, 0], ["Al", "8h", 0.3314, 0.3314, 0]]}}, "values": {"formation_energy_eV_per_atom": -0.361, "energy_above_hull_meV_per_atom": 64, "cohesive_energy_eV_per_atom": 4.2, "band_gap_eV": 0.0, "states_at_fermi_level_per_eV_per_atom": 0.71, "unenhanced_sommerfeld_coefficient_mJ_per_K2_per_mol_of_atoms": 1.68, "density_g_per_cm3": 4.24, "volume_Å3_per_atom": 15.87, "magnetic_order": "antiferromagnetic", "kind_of_order_is_decided_in_this_method": false, "net_moment_μB_per_formula_unit": 0.0, "dimensions_of_bonding": 3, "is_polar": false, "nearest_neighbours_Å": {"Ti–Al": 2.75, "Zn–Al": 2.8}, "neighbours": {"Ti": "6 Al (4 at 2.75 and 2 at 2.88 Å), 1 Zn at 2.82 Å and 5 Ti (4 at 2.87 and 1 at 3.04 Å) [cuboctahedron]", "Zn": "8 Al at 2.80 Å and 4 Ti at 2.82 Å [cuboctahedron]", "Al": "6 Ti (4 at 2.75 and 2 at 2.88 Å), 4 Al (2 at 2.77 and 2 at 2.91 Å) and 2 Zn at 2.80 Å [cuboctahedron]"}, "shortest_distances_of_other_pairs_Å": {"Zn–Zn": 3.8}, "lowest_mixture_of_other_formulas": [{"formula": "TiAl", "space_group": "P4/mmm", "share_of_atoms": 0.756, "formation_energy_eV_per_atom": -0.444, "structure_is_from": "the Materials Project"}, {"formula": "Ti2Zn3Al3", "space_group": "Pmmm", "share_of_atoms": 0.178, "formation_energy_eV_per_atom": -0.397, "structure_is_from": "OQMD"}, {"formula": "TiZn2", "space_group": "P6_3/mmc", "share_of_atoms": 0.067, "formation_energy_eV_per_atom": -0.29, "structure_is_from": "the Materials Project"}], "energy_above_that_mixture_meV_per_atom": 64}, "notes_on_the_results": {"notes": ["The magnetic order is undecided, since the lowest states are too close to rank with confidence. DFT often gives a metal weak moments that the real one lacks, so this one's may not be real."]}, "run_times": {"relaxation_and_ground_state": ["The learned potential PET-MAD, first guess at the structure, which DFT may not use (9 atoms): 14 s on 4 vCPUs (Intel Xeon).", "r²SCAN single point, 11 runs (9 atoms): from 8 s (320 k-points, light settings) to 58 s (320 k-points, spin-polarised, light settings) on 4 vCPUs (AMD EPYC), summing to 3.9 min.", "r²SCAN single point, 9 runs (18 atoms, spin-polarised): from 8 s (160 k-points, light settings) to 21 s (180 k-points, light settings) on 16 vCPUs (AMD EPYC), summing to 1.9 min.", "r²SCAN relaxation, 2 runs (9 atoms): 9 s (648 k-points, 4 steps) and 14 s (320 k-points, spin-polarised, 6 steps) on 16 vCPUs (AMD EPYC).", "r²SCAN single point with band energies (18 atoms, 324 k-points, bands at 103 k-points, spin-polarised): 24 s on 16 vCPUs (AMD EPYC).", "Together these used 59 vCPU-minutes."]}}